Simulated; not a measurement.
{"formula": "Cs2TlPaF8", "space_group": "I-4m2", "property": "band gap", "method": {"name": "HSE06, without phonons or spin–orbit coupling, but for the values that name the coupling", "program": "dft", "known_error": "In our three tests on gaps that end in an empty f level, HSE06 without spin–orbit coupling lay 0 to 1.1 eV above the measured optical gap."}, "notes": ["The change that spin–orbit coupling makes to the gap is from HSE06 made self-consistent with it.", "In our tests on five halides of Tl or Pb, HSE06's gap with the coupling was 0.4 to 1.0 eV narrower than the measured one.", "Coordinates of k are in the reciprocal axes of the conventional cell.", "The remaining notes are on the crystal's structure and ground state.", "Few compounds of Pa have been made, so a missing competing phase is likelier than usual."], "structure": {"cell": {"a": 6.455, "c": 12.258}, "sites": [["Cs", "2a", 0, 0, 0], ["Cs", "2c", 0, 0.5, 0.25], ["Tl", "2b", 0, 0, 0.5], ["Pa", "2d", 0, 0.5, 0.75], ["F", "16j", 0.1954, 0.2989, 0.6455]], "relaxed_in": "r²SCAN", "starting_structure": "a calculated one from the Alexandria database"}, "values": {"band_gap_eV": 5.38, "gap_type": "indirect", "valence_top_at": "zone-boundary point k = (0.5, 0.5, 0.5)", "conduction_bottom_at": "zone-boundary point k = (0, 0, 1)", "least_direct_gap_eV": 5.42, "least_direct_gap_at": "zone-boundary point k = (0.5, 0.5, 0.5)", "band_gap_with_spin_orbit_eV": 5.18, "least_direct_gap_with_spin_orbit_eV": 5.22}, "ground_state": {"method": "r²SCAN", "program": "dft", "energy_above_hull_meV_per_atom": 19, "band_gap_eV": 4.28, "band_gap_with_spin_orbit_eV": 4.02, "magnetic_order": "none"}, "run_times": {"this_property": ["HSE06 single point with band energies, 2 runs (12 atoms): 44 s (16 k-points, bands at 2 k-points) and 50 s (3×3×3 k-mesh, bands at 4 k-points) on 16 vCPUs (Intel Xeon).", "HSE06+SOC single point with band energies (12 atoms, 16 k-points, bands at 2 k-points): 3.8 min on 16 vCPUs (Intel Xeon).", "Together these used 85 vCPU-minutes."]}}